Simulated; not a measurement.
{"property": "formation energy and charge levels of a defect in a 2D semiconductor or insulator", "host": "monolayer InSe (GaSe type)", "formula": "InSe", "defect": "Ge on a site of In beside an adatom of H", "symbol": "Ge_In–H_ad", "series": ["Atoms on a site of In, beside an adatom of H, in monolayer InSe, with what is put in changing", "Monolayers with Ge on the site of a cation beside H as an adatom, with the host changing"], "method": "Plane-wave PAW DFT in our DFT code, on a free-standing monolayer that repeats only in its plane, with no symmetry and no vibrations. r²SCAN+rVV10 made 113 rough relaxations in a cell of 36 sites at one k-point, from different sites, remade bonds, random moves and net spins, and from the lowest neutral shapes among 120 relaxations in a learned potential. The search had no starts from the learned potential PET-MAD. In 3,051 other cases its starts gave a neutral form over 0.1 eV (4% of a typical gap) below the other first starts' in 1.0%, and such a form of another defect in 2.4%. That test covered only neutral states. r²SCAN+rVV10 relaxed the lowest few at each charge in the main cell of 144 sites at Γ, and HSE06, which has no dispersion here, relaxed the lowest few of those, and each charge's shape at the next. r²SCAN+rVV10 also tried HSE06's lowest. rev-vdW-DF2 relaxed only r²SCAN+rVV10's lowest, or failing that HSE06's. Each of these three functionals has its own lattice, which is held. Forces were brought under 0.025 eV/Å. The charges from −2 to +2 were tried. The screened hybrid is a single point on HSE06's structure. It is r²SCAN with a share of exact exchange that follows the sheet's calculated screening, from 14% at short range to 100% at long range. Spin–orbit coupling is only in the values that name it, which are single points with any moment along the normal. Each listed charge's lowest state in the main cell was tested by our DFT code's search for lower electronic states. A charged cell is corrected to a lone defect by our own form of the dielectric-slab correction (after Komsa and others, Phys. Rev. X 4, 031044), with r²SCAN+rVV10's static polarisabilities and the far atoms' potentials.", "lab_check_and_known_error": "This kind missed its lab check for levels, sites and ionisation energies, and passed it for the type of doping. The levels were measured by tunnelling in Mo and W dichalcogenides on substrates, while these sheets are free, and are themselves uncertain by 0.1 to 0.35 eV. With spin–orbit shifts added, HSE06's one-electron levels missed 21 measured depths by 0.30 eV on average (14% of the gap, against a mark of 10%), mostly by being shallower, and ordered 87% of clearly different pairs rightly. Its charge transition levels missed 12 by 0.29 eV (15%), the screened hybrid's by 0.27 (14%), and both ordered only 55% rightly. HSE06 had the measured type of doping in 24 of 26 cases, and the site, shape or spin in 10 of 14, some of them measured on thicker crystals, and two hosts' ionisation energies missed by 3% on average. Before doubtful measurements were set aside those were 25 of 29, 10 of 15 and, for three hosts, 6%. No formation energy was checked against a measurement. In r²SCAN+rVV10, and mostly in Mo and W dichalcogenides, a cell about twice as large moved formation energies and levels by 0.02 eV on average (under 1% of the mean energy or gap), though a shallow carrier's can move by 0.2. In that functional VASP repeated 49 formation energies to 0.02 eV on average (0.7% of their mean size), and 99 levels to under 0.01 eV (0.3% of the gap). In 59 cases from across this kind, a search with three times the starts found an HSE06 state that was over 0.1 eV lower (4% of a typical gap) at 10 of 195 charges, by up to 0.85 eV, though at none in a Mo or W dichalcogenide.", "definitions": "A defect counts as named while its guests stay near their sites and no other atom leaves its own by most of a bond. Other defects of the same atoms, such as swaps, weren't searched in full. Charge transition levels are thermodynamic, between the lowest shapes and spins found at each charge, and include the weakly screened energy of charging a sheet in vacuum. Of the band gaps, only the screened hybrid's and G₀W₀'s have that energy too, so a level just beyond another method's edge (a negative depth) can be inside a free sheet's gap. The screened hybrid's depths can be a few tenths of an eV too large, as its gap is mostly wider than G₀W₀'s and lacks spin–orbit coupling. A substrate or a dielectric would narrow the gap, and make donors and acceptors shallower. A carrier spreads over the cell if its mean weight on the outer half of the atoms is over 60% of that on all. A charge that is only such a carrier isn't counted, and a method that doesn't hold a charge has no value for its levels. A defect that is positive at mid-gap acts as a donor, and one that is negative as an acceptor, while a neutral one may still be a deep trap. There two charges are given where a level lies within 0.1 eV, and a neutral defect's spread carrier counts as given up. The screening length is 2π times the in-plane polarisability. One-electron levels are Kohn–Sham eigenvalues above that method's valence band, aligned by the far atoms with no charge correction. They're among the ten bands on either side of the last filled one, less those that spread over the cell. Without spin or spin–orbit coupling each holds two electrons. HSE06's solid reservoirs have r²SCAN+rVV10's cells, which are scaled to its own minimum unless they hold layers, chains or molecules. In a limit that is rich in one of the host's elements, the monolayer sets the other's, and no further compound is considered. A method in which the monolayer is unstable against its elements has no such limits. Heights count from the bent sheet, and nearest atoms are in Å from the defect's middle, with z along the normal. Moments are Hirshfeld's. A small v is a vacancy.", "notes": ["In HSE06 and r²SCAN+rVV10 neutral Ge_In–H_ad is metastable, since the same atoms are lower as another defect, which is described at the end. No barrier between them was calculated, and no other neutral value is of that form.", "In HSE06 the charge +1 is stable over less than 0.15 eV, which is within the method's error."], "host_values": {"lattice_constants_Å": {"HSE06": [4.039], "r²SCAN+rVV10": [4.007], "rev-vdW-DF2": [4.049]}, "bonds_in_HSE06_Å": {"In–Se": [2.65], "In–In": [2.8]}, "band_gap_eV": {"HSE06": 2.27, "screened hybrid": 3.18, "r²SCAN+rVV10": 2.07, "rev-vdW-DF2": 1.46, "r²SCAN+rVV10 with spin–orbit coupling": 2.05, "G₀W₀ from r²SCAN, on HSE06's structure": 3.02}, "valence_band_from_the_vacuum_eV": {"HSE06": -6.43, "screened hybrid": -6.95, "r²SCAN+rVV10": -6.27, "rev-vdW-DF2": -6.16, "r²SCAN+rVV10 with spin–orbit coupling": -6.24}, "static_screening_length_in_r²SCAN+rVV10_Å": 40.1, "carriers_trapped_by_the_perfect_sheet": {"about": "In the same cells and methods, the sheet with no defect was searched for a pair of holes or of electrons that traps itself, from joined atoms and broken bonds, and in HSE06 for a single carrier, from a few distortions. A positive depth means that they are lower trapped than in the band, and a negative one that the state is metastable. No barrier to trapping was calculated, and none of this was checked against a measurement.", "states": [{"carriers": "a hole", "structure_in_HSE06": "No bond is made or broken. The largest moment is 0.09 μB, on Se.", "transition": "(+1/0)", "above_the_valence_band_eV": {"HSE06": -0.24, "screened hybrid": 0.2}}, {"carriers": "two holes", "structure_in_HSE06": "One In lies 1.09 Å outwards from a site of In, with 3 Se at 2.52 Å. One In lies 1.09 Å outwards from a site of In, with 3 Se at 2.52 Å. Those two sites are 2.80 Å apart, one above the other.", "transition": "(+2/0)", "above_the_valence_band_eV": {"HSE06": -0.41, "screened hybrid": -0.05, "r²SCAN+rVV10": -0.74}}]}, "formation_energy_eV_per_formula_unit": {"HSE06": -1.29, "r²SCAN+rVV10": -1.2, "rev-vdW-DF2": -0.89}}, "formation_energy_when_neutral_eV": {"caution": "Some of these results are doubtful; see the notes after them.", "from diamond-structure Ge, H₂ gas and solid In (I4/mmm)": {"HSE06": 1.97, "r²SCAN+rVV10": 2.04, "rev-vdW-DF2": 1.58}, "on the two limits": "They are lower bounds, since a guest's own compounds with the host's elements may form first, which can raise them by several eV.", "In-rich, with Ge from diamond-structure Ge and H from H₂ gas": {"HSE06": 1.97, "r²SCAN+rVV10": 2.04, "rev-vdW-DF2": 1.58}, "Se-rich, with Ge from diamond-structure Ge and H from H₂ gas": {"HSE06": 0.68, "r²SCAN+rVV10": 0.84, "rev-vdW-DF2": 0.7}, "notes_on_the_results": {"caution": ["At the charge 0 the same atoms were 0.2 eV lower as another defect, in HSE06, which isn't counted."]}}, "energy_to_part_it_into_its_two_neutral_defects_eV": {"HSE06": 1.53, "r²SCAN+rVV10": 1.48, "rev-vdW-DF2": 1.22}, "charge_with_the_Fermi_level_at_mid_gap": {"HSE06": "0", "screened hybrid": "0", "r²SCAN+rVV10": "0", "rev-vdW-DF2": "0"}, "charges_stable_within_the_gap": {"HSE06": [2, 1, 0], "screened hybrid": [2, 1, 0]}, "charge_transition_levels": [{"transition": "(+2/+1)", "from_the_vacuum_eV": {"HSE06": -5.97, "screened hybrid": -6.11, "r²SCAN+rVV10": -6.05, "rev-vdW-DF2": -6.08, "r²SCAN+rVV10 with spin–orbit coupling": -6.05}, "above_the_valence_band_eV": {"HSE06": 0.47, "screened hybrid": 0.83, "r²SCAN+rVV10": 0.22, "rev-vdW-DF2": 0.08, "r²SCAN+rVV10 with spin–orbit coupling": 0.19}, "below_the_conduction_band_eV": {"HSE06": 1.8, "screened hybrid": 2.35, "r²SCAN+rVV10": 1.85, "rev-vdW-DF2": 1.39, "r²SCAN+rVV10 with spin–orbit coupling": 1.85}}, {"transition": "(+1/0)", "caution": "Some of these results are doubtful; see the notes after them.", "from_the_vacuum_eV": {"HSE06": -5.84, "screened hybrid": -5.87, "r²SCAN+rVV10": -5.86, "rev-vdW-DF2": -6.01, "r²SCAN+rVV10 with spin–orbit coupling": -5.85}, "above_the_valence_band_eV": {"HSE06": 0.59, "screened hybrid": 1.07, "r²SCAN+rVV10": 0.41, "rev-vdW-DF2": 0.15, "r²SCAN+rVV10 with spin–orbit coupling": 0.39}, "below_the_conduction_band_eV": {"HSE06": 1.67, "screened hybrid": 2.1, "r²SCAN+rVV10": 1.66, "rev-vdW-DF2": 1.31, "r²SCAN+rVV10 with spin–orbit coupling": 1.66}, "notes_on_the_results": {"caution": ["At the charge 0 the same atoms were 0.2 eV lower as another defect, in HSE06, which isn't counted."]}}, {"transition": "(0/-1)", "caution": "Some of these results are doubtful; see the notes after them.", "from_the_vacuum_eV": {"HSE06": -3.62, "screened hybrid": -3.7, "r²SCAN+rVV10": -3.68, "rev-vdW-DF2": -3.87, "r²SCAN+rVV10 with spin–orbit coupling": -3.68}, "above_the_valence_band_eV": {"HSE06": 2.81, "screened hybrid": 3.24, "r²SCAN+rVV10": 2.59, "rev-vdW-DF2": 2.29, "r²SCAN+rVV10 with spin–orbit coupling": 2.56}, "below_the_conduction_band_eV": {"HSE06": -0.54, "screened hybrid": -0.06, "r²SCAN+rVV10": -0.52, "rev-vdW-DF2": -0.82, "r²SCAN+rVV10 with spin–orbit coupling": -0.52}, "notes_on_the_results": {"caution": ["At the charge -1 the carrier is lower when spread over the cell in HSE06, where a higher state that holds it is counted. At the charge 0 the same atoms were 0.2 eV lower as another defect, in HSE06, which isn't counted. At the charge -1 the same atoms were 0.6 eV lower as another defect, in r²SCAN+rVV10's rough search, which isn't counted. In HSE06 the charge -1 is never the lowest (negative U)."]}}, {"transition": "(-1/-2)", "caution": "Some of these results are doubtful; see the notes after them.", "from_the_vacuum_eV": {"HSE06": -3.68, "screened hybrid": -3.66, "r²SCAN+rVV10": -3.58, "rev-vdW-DF2": -3.87, "r²SCAN+rVV10 with spin–orbit coupling": -3.58}, "above_the_valence_band_eV": {"HSE06": 2.76, "screened hybrid": 3.28, "r²SCAN+rVV10": 2.69, "rev-vdW-DF2": 2.28, "r²SCAN+rVV10 with spin–orbit coupling": 2.66}, "below_the_conduction_band_eV": {"HSE06": -0.49, "screened hybrid": -0.1, "r²SCAN+rVV10": -0.62, "rev-vdW-DF2": -0.82, "r²SCAN+rVV10 with spin–orbit coupling": -0.61}, "notes_on_the_results": {"caution": ["At the charge -1 the carrier is lower when spread over the cell in HSE06, where a higher state that holds it is counted. At the charge -1 the same atoms were 0.6 eV lower as another defect, in r²SCAN+rVV10's rough search, which isn't counted. At the charge -2 the same atoms were 0.6 eV lower as another defect, in r²SCAN+rVV10's rough search, which isn't counted. In HSE06 the charge -1 is never the lowest (negative U)."]}}, {"transition": "(0/-2)", "caution": "Some of these results are doubtful; see the notes after them.", "from_the_vacuum_eV": {"HSE06": -3.65, "screened hybrid": -3.68, "r²SCAN+rVV10": -3.63, "rev-vdW-DF2": -3.87, "r²SCAN+rVV10 with spin–orbit coupling": -3.63}, "above_the_valence_band_eV": {"HSE06": 2.78, "screened hybrid": 3.26, "r²SCAN+rVV10": 2.64, "rev-vdW-DF2": 2.29, "r²SCAN+rVV10 with spin–orbit coupling": 2.61}, "below_the_conduction_band_eV": {"HSE06": -0.52, "screened hybrid": -0.08, "r²SCAN+rVV10": -0.57, "rev-vdW-DF2": -0.82, "r²SCAN+rVV10 with spin–orbit coupling": -0.56}, "notes_on_the_results": {"caution": ["At the charge 0 the same atoms were 0.2 eV lower as another defect, in HSE06, which isn't counted. At the charge -2 the same atoms were 0.6 eV lower as another defect, in r²SCAN+rVV10's rough search, which isn't counted."]}}], "agreement_of_the_methods": "HSE06, r²SCAN+rVV10 and rev-vdW-DF2 agree on the sign of the formation energy from the elements, and span 0.46 eV, or 23% of the largest. HSE06, screened hybrid, r²SCAN+rVV10 and rev-vdW-DF2 agree on its charge at mid-gap. From the vacuum, the 4 functionals' (+2/+1) levels span 0.14 eV, or 6% of HSE06's gap. From the vacuum, the 4 functionals' (+1/0) levels span 0.17 eV, or 7% of HSE06's gap. From the vacuum, the 4 functionals' (0/-1) levels span 0.25 eV, or 11% of HSE06's gap. From the vacuum, the 4 functionals' (-1/-2) levels span 0.29 eV, or 13% of HSE06's gap. From the vacuum, the 4 functionals' (0/-2) levels span 0.24 eV, or 11% of HSE06's gap.", "states": [{"charge": 2, "method": "HSE06", "net_spin_μB": 0, "structure": "One Ge lies 0.06 Å sideways from a site of In, with 3 Se at 2.41 (×2) and 2.43 Å and 1 In at 2.69 Å. One H lies 0.97 Å beyond the sheet's outer plane of atoms, in line with a site of Se along the normal, with 1 Se at 1.47 Å. The Ge and the H are 5.42 Å apart.", "Bader_charges_e": ["Ge +0.67", "H +0.00"], "one_electron_levels_in_the_gap_eV": {"HSE06": ["1.99: empty, 57% on Se, 34% on In, 9% on Ge"], "r²SCAN+rVV10 with spin–orbit coupling": ["1.65 (×2): empty", "2.03 (×2): empty"]}, "charge_correction_eV": 2.74, "nearest_atoms": ["Ge 0.97 0.56 1.32", "H -0.97 -0.56 -3.62", "Se -1.10 -0.64 -2.16", "Se -0.93 -0.54 2.36", "Se 0.93 2.68 2.46", "Se 2.79 -0.54 2.46", "In 1.15 0.66 -1.36", "In -1.08 -3.33 -1.38", "In -3.43 0.73 -1.38", "In 3.02 4.04 1.33", "In 5.01 0.60 1.33", "Se 0.92 2.89 -2.63", "Se 2.96 -0.64 -2.63", "In -1.16 4.03 1.35", "In 2.91 -3.02 1.35"], "next_states_found": [{"higher_by_eV": {"HSE06": 0.12}, "net_spin_μB": 0, "structure": "One Ge lies 0.13 Å inwards and 0.25 Å sideways from a site of In, with 3 Se at 2.40 (×2) and 2.53 Å and 1 In at 2.75 Å. One H lies 0.91 Å beyond the sheet's outer plane of atoms, with 1 Se at 1.47 Å. The Ge and the H are 3.13 Å apart."}]}, {"charge": 1, "method": "HSE06", "net_spin_μB": 1, "structure": "One Ge lies 0.20 Å inwards and 0.16 Å sideways from a site of In, with 2 Se at 2.42 Å and 1 In at 2.73 Å. From it, that site's other neighbours are 1 Se at 3.23 Å. One H lies 1.18 Å beyond the sheet's outer plane of atoms, leaning from its nearest atom, with 1 Se at 1.48 Å. The Ge and the H are 4.70 Å apart.", "largest_moments_μB": ["Ge 0.46", "In 0.11", "Se 0.06", "Se 0.06", "Se 0.06"], "Bader_charges_e": ["Ge +0.41", "H -0.04"], "one_electron_levels_in_the_gap_eV": {"HSE06": ["0.19: up, filled, 42% on Se, 35% on Ge, 20% on In", "1.46: down, empty, 37% on Ge, 36% on Se, 23% on In"], "r²SCAN+rVV10 with spin–orbit coupling": ["0.16: filled", "1.06: empty"]}, "charge_correction_eV": 0.69, "nearest_atoms": ["Ge 1.66 0.96 1.15", "H -1.66 -0.96 3.87", "Se -0.70 -0.40 2.89", "Se 3.43 -0.14 2.38", "Se 1.60 3.04 2.38", "In 1.64 0.95 -1.58", "In -2.62 0.87 1.47", "In -0.55 -2.70 1.47", "Se -4.62 -0.31 2.70", "Se -2.57 -3.85 2.70", "In 3.64 4.40 1.27", "In 5.64 0.95 1.27", "In -0.53 4.34 1.33", "In 3.50 -2.63 1.33"], "next_states_found": [{"higher_by_eV": {"HSE06": 0.22}, "net_spin_μB": 1, "structure": "One Ge lies on a site of In, with 3 Se at 2.47 (×2) and 2.60 Å and 1 In at 2.79 Å. One H lies 0.93 Å beyond the sheet's outer plane of atoms, in line with a site of Se along the normal, with 1 Se at 1.47 Å. The sheet bends by 0.1 Å across the cell. The Ge and the H are 5.35 Å apart."}]}, {"charge": 0, "method": "HSE06", "net_spin_μB": 0, "structure": "One Ge lies 0.07 Å inwards and 0.17 Å sideways from a site of In, with 2 Se at 2.51 Å and 1 In at 2.70 Å. From it, that site's other neighbours are 1 Se at 3.17 Å. One H lies 1.21 Å beyond the sheet's outer plane of atoms, leaning from its nearest atom, with 1 Se at 1.49 Å. The sheet bends by 0.2 Å across the cell. The Ge and the H are 4.66 Å apart.", "Bader_charges_e": ["Ge +0.35", "H -0.08"], "one_electron_levels_in_the_gap_eV": {"HSE06": ["0.01: filled, 66% on Se, 34% on In", "0.51: filled, 41% on Se, 30% on Ge, 26% on In"], "r²SCAN+rVV10 with spin–orbit coupling": ["0.01 (×2): filled", "0.50 (×2): filled"]}, "nearest_atoms": ["Ge 1.67 0.96 1.35", "H -1.67 -0.96 3.97", "Se -0.58 -0.33 3.18", "Se 1.88 3.21 2.43", "Se 3.73 0.03 2.43", "In 2.06 1.19 -1.32", "Se -2.30 -3.71 2.74", "Se -4.36 -0.14 2.74", "In -0.27 -2.47 1.57", "In -2.28 1.00 1.57", "In -4.30 -2.48 1.49", "In -0.19 4.49 1.35", "In 3.79 -2.40 1.35", "In 3.86 4.53 1.25", "In 5.85 1.08 1.25"], "next_states_found": [{"higher_by_eV": {"HSE06": 0.04}, "net_spin_μB": 0, "structure": "One In lies 2.02 Å outwards from a site of In, with 1 H at 1.72 Å and 3 Se at 2.63 Å. One Ge lies 0.22 Å inwards from a site of In, with 3 Se at 2.56 Å. One H lies 2.50 Å beyond the sheet's outer plane of atoms, in line with a site of In along the normal, with 1 In at 1.72 Å. The two sites are 2.80 Å apart, one above the other. The Ge and the H are 6.32 Å apart."}, {"higher_by_eV": {"HSE06": 0.62}, "net_spin_μB": 0, "structure": "One Ge lies 0.52 Å outwards from a site of In, with 1 H at 1.53 Å, 3 Se at 2.59 Å and 1 In at 2.81 Å. One H lies 2.06 Å outwards from a site of In, with 1 Ge at 1.53 Å. The sheet bends by 0.1 Å across the cell. The Ge and the H are 1.53 Å apart."}]}, {"charge": -1, "method": "HSE06", "net_spin_μB": 1, "structure": "One Ge lies 1.29 Å outwards from a site of In, with 1 H at 1.57 Å and 3 Se at 2.58 Å. From it, that site's other neighbours are 1 In at 3.57 Å. One H lies 1.61 Å beyond the sheet's outer plane of atoms, in line with a site of In along the normal, with 1 Ge at 1.57 Å. The Ge and the H are 1.56 Å apart.", "largest_moments_μB": ["Ge 0.26", "Se 0.16", "Se 0.16", "Se 0.16"], "Bader_charges_e": ["Ge +0.88", "H -0.35"], "one_electron_levels_in_the_gap_eV": {"HSE06": ["0.04: up, filled, 64% on Se, 34% on In", "0.07 (×2): up, filled, 66% on Se, 34% on In", "0.49: up, filled, 60% on Se, 34% on In, 6% on Ge", "1.27: up, filled, 55% on Se, 21% on Ge, 20% on In", "0.07 (×3): down, filled, 65% on Se, 34% on In", "0.66: down, filled, 54% on Se, 42% on In", "2.14: down, empty, 56% on Se, 20% on Ge, 20% on In"], "r²SCAN+rVV10 with spin–orbit coupling": ["0.06 (×4): filled", "0.08 (×2): filled", "0.52: filled", "0.63: filled", "1.30: filled", "1.85: empty"]}, "charge_correction_eV": 0.69, "nearest_atoms": ["Ge 0.00 0.00 2.77", "H 0.00 0.00 4.33", "In 0.00 0.00 -0.80", "Se 0.00 2.58 2.85", "Se 2.23 -1.29 2.86", "Se -2.23 -1.29 2.85", "In 2.01 -3.47 1.38", "In 4.01 -0.01 1.38", "In 2.00 3.48 1.38", "In -4.01 -0.01 1.38", "In -2.01 -3.47 1.38", "In -2.00 3.48 1.38"], "next_states_found": [{"higher_by_eV": {"HSE06": 0.14}, "net_spin_μB": 1, "structure": "One Se lies 0.97 Å outwards and 0.83 Å sideways from a site of Se, with 1 H at 1.47 Å and 2 In at 2.67 and 2.91 Å. One Ge lies 0.37 Å sideways from a site of In, with 2 Se at 2.51 and 2.69 Å and 1 In at 2.71 Å. One H lies 0.91 Å outwards and 0.75 Å sideways from a site of Se, with 1 Se at 1.47 Å. The two sites are 2.65 Å apart. The sheet bends by 0.2 Å across the cell. The Ge and the H are 2.66 Å apart."}]}, {"charge": -2, "method": "HSE06", "net_spin_μB": 0, "structure": "One Ge lies 1.20 Å outwards and 0.07 Å sideways from a site of In, with 1 H at 1.60 Å and 3 Se at 2.74 (×2) and 2.77 Å. From it, that site's other neighbours are 1 In at 3.58 Å. One H lies 1.55 Å beyond the sheet's outer plane of atoms, in line with a site of In along the normal, with 1 Ge at 1.60 Å. The Ge and the H are 1.60 Å apart.", "Bader_charges_e": ["Ge +0.72", "H -0.41"], "one_electron_levels_in_the_gap_eV": {"HSE06": ["0.05: filled, 64% on Se, 36% on In", "0.17 (×3): filled, 65% on Se, 34% on In", "0.67: filled, 62% on Se, 32% on In, 5% on Ge", "1.45: filled, 52% on Se, 21% on Ge, 21% on In, 6% on H"], "r²SCAN+rVV10 with spin–orbit coupling": ["0.05 (×4): filled", "0.16 (×4): filled", "0.20 (×2): filled", "0.74 (×2): filled", "1.53 (×2): filled"]}, "charge_correction_eV": 2.77, "nearest_atoms": ["Ge 0.04 -0.02 2.72", "H -0.01 0.00 4.32", "In -0.18 0.07 -0.85", "Se -2.36 -1.31 2.97", "Se -0.05 2.71 2.99", "Se 2.40 -1.40 3.10", "In -3.99 -0.04 1.41", "In -2.06 -3.39 1.44", "In 1.90 3.47 1.46", "In -1.97 3.47 1.42", "In 3.97 -0.06 1.53", "In 2.04 -3.42 1.52"]}], "lowest_neutral_shapes_of_the_search": [{"method": "r²SCAN+rVV10, roughly, in the small cell", "above_the_lowest_eV": 0.0, "net_spin_μB": 0, "structure": "One In lies 2.05 Å outwards from a site of In, with 1 H at 1.72 Å and 3 Se at 2.61 and 2.63 (×2) Å. One Ge lies 0.23 Å inwards from a site of In, with 3 Se at 2.55 and 2.57 (×2) Å. One H lies 2.51 Å beyond the sheet's outer plane of atoms, in line with a site of In along the normal, with 1 In at 1.72 Å. The two sites are 2.78 Å apart, one above the other. The Ge and the H are 6.33 Å apart."}, {"method": "r²SCAN+rVV10, roughly, in the small cell", "above_the_lowest_eV": 0.21, "net_spin_μB": 0, "structure": "One Se lies 0.75 Å outwards and 0.83 Å sideways from a site of Se, with 1 H at 1.47 Å and 2 In at 2.72 Å. One Ge lies 0.11 Å inwards and 0.27 Å sideways from a site of In, with 2 Se at 2.54 Å and 1 In at 2.68 Å. One H lies 0.75 Å outwards and 0.64 Å sideways from a site of Se, with 1 Se at 1.47 Å. The two sites are 2.64 Å apart. The Ge and the H are 2.61 Å apart."}, {"method": "r²SCAN+rVV10, roughly, in the small cell", "above_the_lowest_eV": 0.23, "net_spin_μB": 0, "structure": "One Ge lies 0.12 Å inwards and 0.14 Å sideways from a site of In, with 2 Se at 2.51 Å and 1 In at 2.67 Å. From it, that site's other neighbours are 1 Se at 3.52 Å. One H lies 2.55 Å from the sheet's middle plane, leaning from its nearest atom, with 1 Se at 1.56 Å. The Ge and the H are 1.98 Å apart."}, {"method": "r²SCAN+rVV10, roughly, in the small cell", "above_the_lowest_eV": 0.53, "net_spin_μB": 0, "structure": "One Ge lies 0.47 Å outwards and 0.19 Å sideways from a site of In, with 1 H at 1.53 Å, 3 Se at 2.46 and 2.59 (×2) Å and 1 In at 2.76 Å. One H lies 1.88 Å outwards and 0.80 Å sideways from a site of In, with 1 Ge at 1.53 Å. The Ge and the H are 1.54 Å apart."}], "the_same_neutral_atoms_as_another_defect": {"lower_by_eV": {"HSE06": 0.25, "r²SCAN+rVV10": 0.31}, "method": "HSE06", "net_spin_μB": 0, "structure": "One Ge lies 0.42 Å inwards and 0.76 Å sideways from a site of In, with 1 H at 1.60 Å, 2 Se at 2.42 Å and 1 In at 2.65 Å. From it, that site's other neighbours are 1 Se at 3.33 Å. One H lies 0.41 Å from the sheet's middle plane, leaning from its nearest atom, with 1 Ge at 1.60 Å. The Ge and the H are 1.61 Å apart."}, "run_times": ["r²SCAN+rVV10 single point in our DFT code (36 atoms): 12 s on 4 vCPUs (AMD EPYC).", "r²SCAN+rVV10 rough relaxations of the search, up to eight in turn, in our DFT code, 20 runs (37 atoms): 60 to 1,314 s each on 4 vCPUs (AMD EPYC 9755).", "relaxations with a learned potential, and not DFT (37 atoms): 6 s on one shared H100.", "r²SCAN+rVV10 single point in our DFT code, 5 runs (144 to 145 atoms): 93 to 230 s each on 16 vCPUs (AMD EPYC, AMD EPYC 9755, Intel Xeon 6975P-C).", "r²SCAN+rVV10 relaxation in our DFT code, 8 runs (145 atoms): 284 to 1,115 s each on 16 vCPUs (AMD EPYC 9755, Intel Xeon 6975P-C).", "r²SCAN+rVV10 relaxation in our DFT code, in which at least one calculation stopped for want of memory, 6 runs (145 atoms): 201 to 506 s each on 16 vCPUs (AMD EPYC 9755).", "r²SCAN+rVV10 relaxation in our DFT code, 6 runs (145 atoms): 23 to 37 s each on one H100.", "HSE06 single point in our DFT code (144 atoms): 19 s on one H100.", "HSE06 relaxation in our DFT code, 21 runs (145 atoms): 20 to 52 s each on one H100.", "r²SCAN+rVV10 search for a lower electronic state in our DFT code, in which at least one calculation stopped for want of memory, 8 runs (145 atoms): 215 to 459 s each on 16 vCPUs (AMD EPYC 9755).", "r²SCAN+rVV10 search for a lower electronic state in our DFT code, 8 runs (145 atoms): 19 to 25 s each on one H100.", "HSE06 search for a lower electronic state in our DFT code, 7 runs (145 atoms): 71 to 90 s each on one H100.", "screened hybrid single point in our DFT code (144 atoms): 60 s on one H200.", "screened hybrid single point with a search for a lower electronic state in our DFT code, 5 runs (145 atoms): 92 to 249 s each on one H100.", "rev-vdW-DF2 single point in our DFT code (144 atoms): 96 s on 16 vCPUs (AMD EPYC).", "rev-vdW-DF2 relaxation with a search for a lower electronic state in our DFT code, 5 runs (145 atoms): 284 to 1,065 s each on 16 vCPUs (AMD EPYC 9755, Intel Xeon 6975P-C).", "r²SCAN+rVV10 spin–orbit single point in our DFT code (144 atoms): 19 s on one H200.", "r²SCAN+rVV10 spin–orbit single point with a search for a lower electronic state in our DFT code, 5 runs (145 atoms): 22 to 73 s each on one H100.", "r²SCAN+rVV10 single point in our DFT code, in which at least one calculation stopped for want of memory, 2 runs (145 atoms): 218 to 251 s each on 16 vCPUs (AMD EPYC 9755, Intel Xeon 6975P-C).", "r²SCAN+rVV10 single point in our DFT code, 2 runs (145 atoms): 15 to 18 s each on one H100."]}